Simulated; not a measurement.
{"formula": "Zr3B4", "space_group": "Immm", "property": "plasma frequency and Fermi velocity", "method": {"name": "r²SCAN", "program": "The DFT code and BoltzTraP2 26.3.1", "known_error": "In our tests on 28 metals, its plasma frequencies missed the measured ones by 13% in the median and were mostly too high, most of all in the magnets Fe and FeSn, at 1.7 and 2.6 times the measured."}, "notes": ["BoltzTraP2 interpolated the bands from 433 irreducible k-points. The sums over the Fermi surface are at 300 K, without spin–orbit coupling. The plasma frequency is Drude's, unscreened. All electrons are taken to have one mean free path λ, which isn't calculated. Correlations that make electrons heavier are left out.", "These are the figures of the magnetic order that is given, and can change much with that order."], "caution": "The crystal's structure or ground state is in some doubt; see the notes after the results.", "structure": {"cell": {"a": 3.211, "b": 3.551, "c": 14.894}, "sites": [["Zr", "2a", 0, 0, 0], ["Zr", "4j", 0.5, 0, 0.1826], ["B", "4i", 0, 0, 0.4377], ["B", "4j", 0.5, 0, 0.3747]], "relaxed_in": "r²SCAN", "starting_structure": "a calculated one from the Alexandria database"}, "values": {"plasma_frequency_eV": 4.28, "rms_fermi_velocity_1e5_m_per_s": 4.59, "resistivity_times_mean_free_path_1e-16_ohm_m2": 13.9, "lowest_plasma_frequency_eV": 3.2, "highest_plasma_frequency_eV": 5.46, "resistivity_times_mean_free_path_along_best_axis_1e-16_ohm_m2": 8.71, "resistivity_times_mean_free_path_along_worst_axis_1e-16_ohm_m2": 25.1, "spin_polarisation_of_current_percent": 3}, "ground_state": {"method": "r²SCAN", "program": "dft", "energy_above_hull_meV_per_atom": 38, "magnetic_order": "ferromagnetic", "kind_of_order_is_decided_in_this_method": false}, "notes_on_the_results": {"notes": ["The plasma frequency is 5.46 eV along a, 3.86 along b and 3.20 along c, with a root mean square of 4.28.", "The resistivity times λ is 8.71 × 10⁻¹⁶ Ω m² along a, 16.2 along b and 25.1 along c, with a harmonic mean of 13.9.", "The mean plasma frequency is 3.06 eV for the majority spin and 2.99 eV for the minority spin, which add in squares. In these sums the two spins have 0.15 and 0.26 states per eV and atom, with root-mean-square velocities of 5.47 and 4.00 × 10⁵ m/s. With one relaxation time, the current's spin polarisation is 3%, in favour of the majority spin.", "The remaining notes are on the crystal's structure and ground state.", "The magnetic order is undecided, since the lowest states are too close to rank with confidence. DFT often gives a metal weak moments that the real one lacks, so this one's may not be real."]}, "run_times": {"this_property": ["r²SCAN single point with band energies, 3 runs (7 atoms, 1,125 k-points, spin-polarised): from 9 s (bands at 433 k-points) to 12 s (bands at 320 k-points) on 16 vCPUs (AMD EPYC), summing to 31 s.", "BoltzTraP2, band interpolation and Boltzmann transport, 2 runs (7 atoms, 6 bands): 8 s (192 irreducible k-points) and 9 s (433 irreducible k-points) on 4 vCPUs (AMD EPYC).", "Together these used 9.4 vCPU-minutes."]}}